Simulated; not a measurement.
{"formula": "RbAuI2Br", "space_group": "C2/m", "property": "Mössbauer parameters", "of": {"nucleus": "197Au"}, "method": {"name": "r²SCAN+rVV10", "program": "dft", "known_error": "Those of linear gold(I) were 11 to 38% too small, and those of square-planar gold(III) up to 1.9 mm/s off, most of all where the measured one is near zero."}, "notes": ["Spin–orbit coupling is left out, which can move the gradients at and beside Au and I. In our tests it moved some heavy elements' by next to nothing, and Bi's in Bi₂Se₃ by over half."], "caution": "The crystal's structure or ground state is in some doubt; see the notes after the results.", "values": {"sites": {"Au1": {"isomer_shift_mm_per_s": null, "quadrupole_splitting_mm_per_s": -3.28, "Vzz_1e21_V_per_m2": -30.9, "asymmetry": 0.09, "Vzz_axis": "towards a neighbouring Br"}, "Au2": {"isomer_shift_mm_per_s": null, "quadrupole_splitting_mm_per_s": 0.82, "Vzz_1e21_V_per_m2": 7.72, "asymmetry": 0.08, "Vzz_axis": "at 87° to its shortest bond (to I)"}}}, "structure": {"cell": {"a": 13.279, "b": 7.899, "c": 8.397, "beta": 123.02}, "sites": [["Rb", "4i", 0.2438, 0, 0.7671], ["Au", "2a", 0, 0, 0], ["Au", "2d", 0, 0.5, 0.5], ["I", "8j", 0.0303, 0.2618, 0.3023], ["Br", "4i", 0.2188, 0, 0.158]], "relaxed_in": "r²SCAN+rVV10", "starting_structure": "a calculated one, made by putting other elements into a structure from the Materials Project or the Crystallography Open Database and relaxing it with the learned potential PET-OMat"}, "ground_state": {"method": "r²SCAN+rVV10", "program": "dft", "energy_above_hull_meV_per_atom": 0, "magnetic_order": "none"}, "notes_on_the_results": {"notes": ["The parameters are for atoms at rest. Velocities are for the γ ray of 77.3 keV. The splitting has the sign of eQVzz, for the ground level's tabulated quadrupole moment Q of +547 mb (Stone, IAEA, INDC(NDS)-0833, 2021). A site's number counts its element's sites in the structure's order.", "At Au1 the isomer shift comes out as +0.05 mm/s.", "At Au2 the isomer shift comes out as +0.45 mm/s.", "By Löwdin's projections in the DFT code, Au1's d orbitals hold 9.65 electrons, and dxy + dx²−y² − (dxz + dyz)/2 − dz² is +0.20, with z along the axis of Vzz; Au2's d orbitals hold 9.56 electrons, and dxy + dx²−y² − (dxz + dyz)/2 − dz² is −0.33, with z along the axis of Vzz. These counts move charge from anions to cations, so they compare only between sites with like neighbours, and to about 0.03 electron. A positive imbalance makes Vzz more positive, but uneven p orbitals, which aren't counted, often outweigh it.", "The isomer shift is against a source in Pt, from the density at the nucleus by a straight line that is fitted to the measured shifts of 12 sites. It misses those by nearly a fifth of their range, so the shift isn't given as a value.", "The remaining notes are on the crystal's structure and ground state.", "In r²SCAN+rVV10, a gap as narrow as this crystal's is often half the real one, or less."]}, "run_times": {"this_property": ["r²SCAN+rVV10 single point with electric field gradients (10 atoms, 5×5×5 k-mesh): 20 s on 4 vCPUs (Intel Xeon).", "r²SCAN+rVV10 single point (10 atoms, 5×5×5 k-mesh): 16 s on 16 vCPUs (Intel Xeon).", "Together these used 5.6 vCPU-minutes."]}}